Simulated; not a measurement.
{"formula": "PbZrS3", "space_group": "Pnma", "property": "band gap under pressure", "method": {"name": "r²SCAN, from cells of slightly less and more volume with the shape and atoms relaxed, at 0 K", "program": "dft", "known_error": "In our tests of r²SCAN on nine mostly stiff crystals without moments, the gap's dE/d ln V was on average 1.0 eV from the measured one and its dE/dP 7 meV per GPa, though a soft crystal's error per GPa can be many times that."}, "notes": ["The slopes leave out spin–orbit coupling, which can change them."], "caution": "The crystal's structure or ground state is in some doubt; see the notes after the results.", "structure": {"cell": {"a": 9.239, "b": 3.801, "c": 14.027}, "sites": [["Pb", "4c", 0.026, 0.25, 0.1734], ["Zr", "4c", 0.1659, 0.25, 0.5482], ["S", "4c", 0.0084, 0.25, 0.3952], ["S", "4c", 0.1708, 0.25, 0.9897], ["S", "4c", 0.2717, 0.25, 0.714]], "relaxed_in": "r²SCAN", "starting_structure": "a measured one from the Crystallography Open Database"}, "values": {"gap_slope_with_pressure_meV_per_GPa": -97.2, "gap_slope_with_log_volume_eV": 2.88, "least_direct_gap_slope_with_log_volume_eV": 2.82, "hydrostatic_bulk_modulus_GPa": 29.6}, "ground_state": {"method": "r²SCAN", "program": "dft", "energy_above_hull_meV_per_atom": 0, "band_gap_eV": 1.59, "band_gap_with_spin_orbit_eV": 1.58, "magnetic_order": "none"}, "notes_on_the_results": {"notes": ["With 2% less and more volume (steps of 0.02 in ln V), and the shape and atoms relaxed, the pressure changes by +0.64 and −0.54 GPa, which is a bulk modulus of 29.6 GPa. Each 1% of volume changes a by 0.51%, b by 0.13% and c by 0.36%.", "The r²SCAN gap changes by −60 meV when squeezed and by +56 meV when stretched, so dE/d ln V is 2.88 eV and dE/dP is −97.2 meV per GPa.", "The least direct gap changes by −60 meV when squeezed and by +53 meV when stretched, so its dE/d ln V is 2.82 eV and its dE/dP is −95.2 meV per GPa.", "The remaining notes are on the crystal's structure and ground state.", "Spin–orbit coupling narrows the gap in r²SCAN little, if at all. In our tests on such compounds of Pb, Bi or Po, that gap was typically 20 to 30% narrower than HSE06's, which may itself be too wide."]}, "run_times": {"this_property": ["r²SCAN relaxation in a fixed cell, 6 runs (20 atoms, 84 k-points): from 11 s (1 step) to 26 s (6 steps) on 16 vCPUs (AMD EPYC), summing to 2.1 min.", "r²SCAN single point with band energies, 3 runs (20 atoms, 20 k-points): from 8 s (bands at 27 k-points) to 12 s (bands at 47 k-points) on 16 vCPUs (AMD EPYC), summing to 28 s.", "Together these used 41 vCPU-minutes."]}}